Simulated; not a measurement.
{"formula": "Pd2Al5", "space_group": "C2/c", "property": "Bader charges", "method": {"name": "r²SCAN, with Bader's analysis of the density", "program": "our DFT code", "known_error": "In our tests on over 100 crystals, our DFT code's and VASP's mean charges of an element differed by 0.01 e in the median, and by about 0.3 e at most, in perchlorates, where our DFT code's match a calculation with all the electrons."}, "notes": ["Sites are numbered by element in the order of the structure's list, and are given only where an element's atoms differ by 0.05 e or more.", "A Bader charge is not an oxidation state: in a salt it's usually smaller, and in an alloy it also counts how the atoms share the space.", "Our own script averages the atoms' charges, and gives any maximum of the density on a bond between two like atoms of a non-metal or metalloid to those atoms.", "Electrons between the atoms, as in an electride, count as an atom's unless the density has a maximum there."], "structure": {"cell": {"a": 14.249, "b": 4.552, "c": 7.069, "beta": 104.3}, "sites": [["Pd", "8f", 0.1203, 0.1862, 0.0981], ["Al", "4e", 0, 0.8402, 0.25], ["Al", "8f", 0.0744, 0.3254, 0.4281], ["Al", "8f", 0.1979, 0.2813, 0.7972]], "relaxed_in": "r²SCAN", "starting_structure": "a calculated one from the Alexandria database"}, "values": {"mean_charges_e": {"Pd": -3.33, "Al": 1.33}, "charges_of_unlike_sites_e": {"Al1": 1.15, "Al2": 1.26, "Al3": 1.5}, "mean_basin_volumes_Å3": {"Pd": 31.0, "Al": 9.8}}, "ground_state": {"method": "r²SCAN", "program": "our DFT code", "energy_above_hull_meV_per_atom": 43, "magnetic_order": "none"}, "run_times": {"this_property": ["Our DFT code, r²SCAN single point with Bader charges (14 atoms, 432 k-points): 18 s on 16 vCPUs (AMD EPYC)."]}}